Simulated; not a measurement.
{"material": "A free film of θ (C2/m) Al2O3 with (-201) faces, 10 layers of cations thick, at its crystal's own lattice, bare", "series": ["A free film of θ (C2/m) Al2O3 with (-201) faces, at its crystal's own lattice, bare. What changes is the thickness."], "method": "Plane-wave PAW DFT in VASP 6.6.1, with static nuclei and a 600 eV cutoff, on a neutral periodic film of Al20O30 with 14 Å of vacuum and a dipole correction. It was cut from the crystal's r²SCAN+rVV10 structure (indexed on a cell of 11.771, 2.904 and 5.610 Å at 90.0°, 104.0° and 90.0°), with a face of 2.904 × 7.225 Å at 78.4°. Energies are on a 5×1 k-mesh that is shifted off Γ. Levels are on a 4×2 one with Γ, which can miss a band's edge, and so are HSE06's energies, as differences from r²SCAN+rVV10's. One-shot HSE06 is HSE06's energy and levels on r²SCAN+rVV10's orbitals, without self-consistency. There is no vibrational energy, substrate or electrode. The learned potential PET-MAD, with an electrostatic term of ours, relaxed 154 arrangements of a face on 1 cut between the layers of cations, with the inside held, and then 10 whole films. With its steps, r²SCAN+rVV10 relaxed 1 structure. No larger cell was searched, and no other phase unless the film fell into it. Every atom was free, with no symmetry. The other functionals' values are single points on that structure and on its crystal's. By our own marks, a film keeps its phase if at most a twentieth of its middle layers' bonds break, as few are new, and as vectors they lie within 0.35 Å of the crystal's on average. A bond that moves by over 1.2 Å counts as broken.", "known_errors": ["r²SCAN+rVV10's bare surface energies, as means over Wulff shapes, against 17 measured on oxides, nearly all by calorimetry on powders: 28% off on average (our mark is 25%), and 7 are too large in size; the changes between them are 79% off (mark 50%), and 37 of 49 go the right way. This missed our marks. The measurements disagree too: monoclinic ZrO2 has 3.45 J/m² by its heat of solution (Radha et al., 2009), and 1.93 by that of adsorbing water (Drazin and Castro, 2015).", "r²SCAN+rVV10's shifts of the outer atoms, against 18 from diffraction on TiO2, Al2O3, MgO and ZnO: 64% off on average (our mark is 40%), and 12 are too large in size; 16 of 18 have the right sign. This missed our marks.", "The crystals' ionisation energies in HSE06, one-shot or self-consistent, against 9 from photoemission on oxides and GaN: 7% off on average (our mark is 10%), and 3 are too large in size; the changes between them are 71% off (mark 50%), and 24 of 27 go the right way. This missed our marks.", "A search with twice the effort, from another seed, found a lower form, by over 0.02 J/m², in 0 of 40 bare films that keep their phase. The largest gain was 0.00 J/m², or 0% of their mean surface energy.", "The records give the forms so found, but a film with no such start may have missed as much.", "In PBEsol, Quantum ESPRESSO's energies for each area differ from VASP's by 1.1% on average, in 82 of our bare films.", "On average over the 27 of our bare Al2O3 films that had both, one-shot HSE06 differs from self-consistent HSE06 by 0.2% in the energy for each area, +0.06 eV (+0.8%) in the ionisation energy and -0.01 eV (-0.2%) in the gap."], "thickness_at_the_crystal's_density_nm": 2.26, "r²SCAN+rVV10_phase": "Of the 54 bonds that its middle has as cut, it has broken 0, and it has made 0 new. As vectors they lie 0.02 Å from the crystal's. The coordination there is 4.9. So it keeps its phase.", "energies": {"about": "The film's energy over that of its crystal, for the area of its two faces, so it's their mean.", "surface_energy_J_per_m2": {"r²SCAN+rVV10": 1.635, "r²SCAN": 1.426, "PBEsol": 1.297, "LDA": 1.455, "one-shot HSE06": 1.262, "spread_as_percent_of_the_main_value": 23}, "the_compound's_usual_phase": "α (corundum, R-3c)", "the_film's_energy_over_that_phase's_crystal_meV_per_cation": {"r²SCAN+rVV10": 286.6, "r²SCAN": 237.6, "PBEsol": 261.1, "LDA": 314.4, "one-shot HSE06": 207.0}, "its_own_crystal's_part_of_that_meV_per_cation": {"r²SCAN+rVV10": 76.9, "r²SCAN": 54.6, "PBEsol": 94.7, "LDA": 127.8, "one-shot HSE06": 45.1}}, "r²SCAN+rVV10_stress": {"about": "The film's stress beyond its crystal's, as the mean of its two faces. It's positive where a face would shrink, and x is along the cell's first axis.", "surface_stress_N_per_m": {"xx": -4.14, "yy": -1.72, "xy": 0.0}}, "levels_eV": {"the_top's_vacuum_over_the_bottom's": {"r²SCAN+rVV10": 0.0, "r²SCAN": 0.0, "PBEsol": 0.0, "LDA": 0.0}, "about_the_edges": "Against the vacuum beside each face. The film's own edges are its last filled and first empty levels, wherever in the film they lie. The crystal's edges are those of the bulk, placed by the mean potential at the middle layers' cations, so they leave out surface states and confinement.", "the_film's_own_edges": {"r²SCAN+rVV10": {"top": {"ionisation_energy": 7.93, "electron_affinity": 2.82}, "bottom": {"ionisation_energy": 7.93, "electron_affinity": 2.82}, "gap": 5.11}, "one-shot HSE06": {"top": {"ionisation_energy": 8.82, "electron_affinity": 2.65}, "bottom": {"ionisation_energy": 8.82, "electron_affinity": 2.65}, "gap": 6.17}}, "the_crystal's_edges": {"r²SCAN+rVV10": {"top": {"ionisation_energy": 8.36, "electron_affinity": 2.8}, "bottom": {"ionisation_energy": 8.36, "electron_affinity": 2.8}, "gap": 5.56}, "one-shot HSE06": {"top": {"ionisation_energy": 9.2, "electron_affinity": 2.64}, "bottom": {"ionisation_energy": 9.2, "electron_affinity": 2.64}, "gap": 6.57}}}, "r²SCAN+rVV10_structure": {"about": "Coordinations are Hoppe's effective ones, with their weighted bond lengths. An anion's charge is Bader's, with its hydrogens'. A face's anions are those down to 1.2 Å under its outer layer of cations.", "space_group_within_0.05_A": "C2/m", "its_cut_leaves_two_like_faces": true, "the_crystal": {"coordination": 4.9, "bond_A": 1.85, "bader_charge_e": 2.5, "anions": ["4 O on 3 cations at 1.81 Å, -1.66 e", "2 O on 4 cations at 1.93 Å, -1.68 e"]}, "layers_of_cations_from_the_top": {"coordination": [4.5, 4.7, 4.9, 4.9, 4.9, 4.9, 4.9, 4.9, 4.7, 4.5], "bond_A": [1.828, 1.836, 1.847, 1.852, 1.849, 1.849, 1.852, 1.847, 1.836, 1.828], "bader_charge_e": [2.49, 2.5, 2.5, 2.5, 2.5, 2.5, 2.5, 2.5, 2.5, 2.49]}, "each_face's_anions_and_any_foreign_ones_inside": {"top": ["3 O on 3 cations at 1.80 Å, -1.65 e"], "bottom": ["3 O on 3 cations at 1.80 Å, -1.65 e"]}, "cell_A": [[2.904, 0.0, 0.0], [1.452, 7.078, 0.0], [0.0, 0.0, 35.3]], "fractional_positions": {"O": "0.6703 0.6427 0.8022; 0.3314 0.3202 0.7838; 0.9981 0.9871 0.7794; 0.1884 0.6066 0.7410; 0.8690 0.2450 0.7269; 0.5360 0.9115 0.7194; 0.4203 0.1427 0.6605; 0.7508 0.4824 0.6571; 0.0893 0.8052 0.6559; 0.6410 0.7026 0.6000; 0.9773 0.0296 0.5998; 0.3073 0.3699 0.5945; 0.1897 0.6076 0.5343; 0.8564 0.2738 0.5282; 0.5208 0.9454 0.5272; 0.7430 0.5012 0.4728; 0.4071 0.1728 0.4718; 0.0741 0.8390 0.4657; 0.9553 0.0763 0.4055; 0.2848 0.4167 0.4002; 0.6214 0.7437 0.4000; 0.1726 0.6410 0.3441; 0.5112 0.9639 0.3429; 0.8410 0.3035 0.3395; 0.7258 0.5346 0.2806; 0.3921 0.2011 0.2731; 0.0730 0.8395 0.2590; 0.2632 0.4589 0.2206; 0.9295 0.1258 0.2162; 0.5908 0.8033 0.1978", "Al": "0.1174 0.7486 0.7877; 0.7720 0.4390 0.7657; 0.4390 0.1053 0.7566; 0.0957 0.7922 0.7066; 0.8642 0.2547 0.6772; 0.2057 0.5725 0.6283; 0.5230 0.9381 0.6277; 0.8653 0.2540 0.5788; 0.6315 0.7239 0.5494; 0.2902 0.4068 0.5001; 0.9736 0.0398 0.4999; 0.6324 0.7227 0.4506; 0.3974 0.1923 0.4212; 0.7390 0.5081 0.3723; 0.0563 0.8737 0.3717; 0.3970 0.1915 0.3228; 0.1662 0.6539 0.2934; 0.8222 0.3407 0.2434; 0.4888 0.0070 0.2343; 0.1438 0.6974 0.2123"}}, "run_times": ["a crystal's r²SCAN+rVV10 relaxation in VASP, with steps from PET-MAD (10 atoms): 394 s on 16 vCPUs (Intel Xeon).", "a search of the faces with the learned potential PET-MAD, 2 runs (50 atoms): 104 to 127 s each on 16 vCPUs (AMD EPYC).", "a film's r²SCAN+rVV10 relaxation in VASP, with steps from PET-MAD (50 atoms): 632 s on 16 vCPUs (AMD EPYC).", "a film's single points in VASP, in r²SCAN+rVV10, r²SCAN, PBEsol and the LDA, with Bader's charges by critic2 (50 atoms): 582 s on 16 vCPUs (AMD EPYC).", "a film's one-shot HSE06 single point in VASP, after one in r²SCAN+rVV10 (50 atoms): 384 s on 16 vCPUs (AMD EPYC).", "a crystal's single points in VASP, in r²SCAN+rVV10, r²SCAN, PBEsol and the LDA, with Bader's charges by critic2, 2 runs (10 atoms): 135 to 185 s each on 8 vCPUs (AMD EPYC).", "a crystal's one-shot HSE06 single point in VASP, after one in r²SCAN+rVV10, 3 runs (10 atoms): 79 to 212 s each on 8 vCPUs (AMD EPYC).", "a crystal's single points in VASP, in r²SCAN+rVV10, r²SCAN, PBEsol and the LDA, with Bader's charges by critic2 (10 atoms): 132 s on 16 vCPUs (AMD EPYC).", "a crystal's r²SCAN+rVV10 relaxation in VASP, with steps from PET-MAD (10 atoms): 409 s on 8 vCPUs (AMD EPYC)."]}